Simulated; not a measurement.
{"formula": "Ba2BiNiO6", "space_group": "Fm-3m", "property": "magnetic ground state among collinear orders", "method": {"name": "r²SCAN+U (U = 2.4 eV on Ni)", "program": "dft", "known_error": "On oxides and halides with a U in our tests, it told rightly whether a magnet has a net moment or is an antiferromagnet in 158 of 184, missed measured ordered moments by 0.3 μB on average, and gave an order to 10 of 11 that really have none. Its competing phases and elements may have used any of our builds. Put on one zero, their energies agreed within 0.13 meV per atom in nine of ten, but about one magnetic run in fifty ended in another state."}, "notes": ["The moments are spins alone, and a site's is that within a sphere whose radius is about 0.4 of its atom's shortest bond.", "The values with spin–orbit coupling rest on a further run, with no atom moved and the spins started along c. All the others leave it out.", "The polarisation is averaged over about 0.1 eV."], "caution": "Some of these results are doubtful; see the notes after them.", "values": {"magnetic_order": "ferromagnetic", "kind_of_order_is_decided_in_this_method": true, "net_moment_μB_per_formula_unit": 1.0, "magnetisation_T": 0.084, "site_moments_μB": {"Ni": 1.34, "O": -0.07}, "spin_polarisation_at_fermi_level_percent": 100, "whole_band_gap_of_the_insulating_spin_eV": 1.1, "with_spin_orbit": {"sizes_of_spin_moments_μB": {"Ni": 1.34}, "net_spin_moment_μB_per_formula_unit": 1.0}, "without_it_on_the_same_k_points": {"sizes_of_spin_moments_μB": {"Ni": 1.34}, "net_spin_moment_μB_per_formula_unit": 1.0}, "list_of_orders": [{"order": "parallel spins", "energy_meV_per_magnetic_atom": 0}, {"order": "spins opposed in 1/4 of the Ni–Ni pairs at 5.81 Å", "energy_meV_per_magnetic_atom": 10.8}, {"order": "spins opposed in half of the Ni–Ni pairs at 5.81 Å", "energy_meV_per_magnetic_atom": 32}, {"order": "spins opposed in 2/3 of the Ni–Ni pairs at 5.81 Å", "energy_meV_per_magnetic_atom": 96}]}, "structure": {"cell": {"a": 8.214}, "sites": [["Ba", "8c", 0.25, 0.25, 0.25], ["Bi", "4a", 0, 0, 0], ["Ni", "4b", 0.5, 0.5, 0.5], ["O", "24e", 0.2551, 0, 0]], "relaxed_in": "r²SCAN+U (U = 2.4 eV on Ni)", "starting_structure": "a calculated one from the Open Quantum Materials Database"}, "ground_state": {"method": "r²SCAN+U", "program": "dft", "energy_above_hull_meV_per_atom": 67}, "notes_on_the_results": {"notes": ["By their coarse meshes of k-points, the list's energies can be several meV off.", "This is the lowest state found from nine collinear starts. The list's distances and energies, per Ni, are from rougher runs with fewer k-points, on the structure relaxed from parallel spins. With the two compared states relaxed and with the full k-points, the best other state lies 6.5 meV per Ni higher. The list leaves out the state without moments, which lies at +521.", "The electrons with a U may settle in several states, and this is the lowest that a search found in this cell.", "It is a half-metal, with its gap in the minority spin.", "The crystal comes out as a metal with its U, which suits insulators: a U favours moments, and an order of charges or orbitals that would open a gap can be missed."]}}